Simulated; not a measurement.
{"formula": "BaHfSeS2", "space_group": "P4/mmm", "property": "band gap under pressure", "method": {"name": "r²SCAN+rVV10, from cells of slightly less and more volume with the shape and atoms relaxed, at 0 K", "program": "dft", "known_error": "In our tests of r²SCAN on nine mostly stiff crystals without moments, the gap's dE/d ln V was on average 1.0 eV from the measured one and its dE/dP 7 meV per GPa, though a soft crystal's error per GPa can be many times that."}, "notes": ["The slopes leave out spin–orbit coupling, which can change them.", "The remaining notes are on the crystal's structure and ground state.", "With spin–orbit coupling a gap in r²SCAN+rVV10 is usually too narrow, so it needn't be nearer the real one than the gap without."], "caution": "The crystal's structure or ground state is in some doubt; see the notes after the results.", "structure": {"cell": {"a": 4.964, "c": 5.233}, "sites": [["Ba", "1a", 0, 0, 0], ["Hf", "1d", 0.5, 0.5, 0.5], ["Se", "1c", 0.5, 0.5, 0], ["S", "2e", 0, 0.5, 0.5]], "relaxed_in": "r²SCAN+rVV10", "starting_structure": "a calculated one from the Alexandria database"}, "values": {"gap_slope_with_pressure_meV_per_GPa": -20.8, "gap_slope_with_log_volume_eV": 1.63, "least_direct_gap_slope_with_log_volume_eV": 2.68, "hydrostatic_bulk_modulus_GPa": 78.4}, "ground_state": {"method": "r²SCAN+rVV10", "program": "dft", "energy_above_hull_meV_per_atom": 58, "band_gap_eV": 0.81, "band_gap_with_spin_orbit_eV": 0.71, "magnetic_order": "none"}, "notes_on_the_results": {"notes": ["With 2% less and more volume (steps of 0.02 in ln V), and the shape and atoms relaxed, the pressure changes by +1.63 and −1.50 GPa, which is a bulk modulus of 78.4 GPa. Each 1% of volume changes a by 0.31% and c by 0.38%.", "The r²SCAN+rVV10 gap changes by −34 meV when squeezed and by +31 meV when stretched, so dE/d ln V is 1.63 eV and dE/dP is −20.8 meV per GPa.", "The least direct gap changes by −56 meV when squeezed and by +51 meV when stretched, so its dE/d ln V is 2.68 eV and its dE/dP is −34.2 meV per GPa.", "The remaining notes are on the crystal's structure and ground state.", "At its size, the gap in r²SCAN+rVV10 is typically 20 to 40% too narrow, by our tests, and can be under half the real one."]}, "run_times": {"this_property": ["r²SCAN+rVV10 relaxation in a fixed cell, 5 runs (5 atoms, 288 k-points, 1 step): 9 to 12 s each on 4 vCPUs (AMD EPYC), summing to 49 s.", "r²SCAN+rVV10 single point with band energies, 3 runs (5 atoms, 192 k-points): from 8 s (bands at 42 k-points) to 9 s (bands at 24 k-points) on 4 vCPUs (AMD EPYC), summing to 26 s.", "Together these used 5.0 vCPU-minutes."]}}